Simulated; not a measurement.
{"formula": "Na5Pr4Si4O16F", "space_group": "I-4", "property": "point defect", "of": {"defect": "F on O's site", "site": ["O", "8g", 0.2018, 0.7715, 0.0493]}, "method": {"name": "HSE06 supercell at one k-point, with the atoms held where r²SCAN left them after a search in PBEsol, and corrected for its size", "program": "VASP 6.6.1, with our DFT code for the band gap and the permittivities, and pydefect 0.10.1 for the correction"}, "notes": ["Only the nearest neighbours are listed, so longer bonds may be left out.", "The remaining notes are on the crystal's structure and ground state.", "Pr is calculated as trivalent, with its 4f electrons held in the core, so their moment and levels are left out. Its PAW file is pslibrary's, regenerated with an added f projector that was set by agreement with VASP.", "Pr's filled 4f level can really lie above the anions' bands, and narrow the gap greatly.", "The gap in r²SCAN is usually too narrow, unless a real 4f level lies inside it."], "caution": "Some of these results are doubtful; see the notes after them.", "values": {"host_band_gap_eV": 6.24, "stable_charges": [1, -1], "transition_levels": [{"charges": "+1/-1", "above_valence_band_eV": 5.06, "below_conduction_band_eV": 1.18}]}, "structure": {"cell": {"a": 12.019, "c": 5.495}, "sites": [["Na", "2a", 0, 0, 0], ["Na", "8g", 0.0885, 0.3947, 0.4839], ["Pr", "8g", 0.1177, 0.8155, 0.48], ["Si", "8g", 0.1008, 0.2478, 0.991], ["O", "8g", 0.0371, 0.2183, 0.7378], ["O", "8g", 0.0452, 0.1832, 0.22], ["O", "8g", 0.1052, 0.3825, 0.0333], ["O", "8g", 0.2018, 0.7715, 0.0493], ["F", "2b", 0, 0, 0.5]], "relaxed_in": "r²SCAN", "starting_structure": "a calculated one from the Materials Project"}, "ground_state": {"method": "r²SCAN", "program": "our DFT code", "energy_above_hull_meV_per_atom": 0, "magnetic_order_without_4f_moments": "none"}, "notes_on_the_results": {"notes": ["Charges from +1 to −1 were calculated, in a supercell of 90 atoms whose images lie 11.8 Å apart. There, at one mean-value k-point, away from Γ, VASP relaxed 13 defect structures with PBEsol, and then, with r²SCAN, the best at each charge that the defect held. A relaxation stops, often at its first step in the second functional, once it is predicted to gain under 4 meV more in the first or 8 meV in the second, and that gain is counted. One that runs out of steps may have up to 50 meV left. The size correction (after Kumagai and Oba) uses a static permittivity of 10.5 to 16.8 by axis. Of three sites it is on the one that is lowest at a charge of +1, by 0.15 and 0.30 eV in PBEsol. Its other charges were started only there, and on another site its levels may differ. Of the four sites that O has, only three were calculated.", "VASP then ran HSE06 on three of the defect's structures and on the perfect cell, with the atoms held. Those are the states that were stable in r²SCAN or might become so, and the hybrid hasn't tested any other charge. The valence-band top is the perfect cell's highest level, moved by r²SCAN's step from its k-point to the true top, and the gap of 6.2 eV is HSE06's by our DFT code. The 4f electrons of Pr are held in the core, so any band edge, level or trapping that they would bring is left out.", "As the Fermi level rises through the gap, the defect's charge goes from +1 to −1. (+1/−1) lies 5.06 eV above the valence-band top and 1.18 eV below the conduction-band bottom. It takes more than one electron at once (negative U), and there the charge 0 lies 0.29 eV higher.", "Counting from the valence-band top, the study from r²SCAN's energies, in the same gap, has (+1/−1) at 5.02 eV.", "At a charge of +1, it has 1 Si at 1.73 Å and 1 Pr at 2.56 Å, where O had 1 Si at 1.65 Å, 1 Pr at 2.44 Å and 1 Na at 2.49 Å (of which 1 Na is now 2.71 Å away). At a charge of −1, it has 1 Na at 2.16 Å and 2 Pr at 2.42 to 2.52 Å, where O had 1 Si at 1.65 Å, 2 Pr at 2.44 to 2.63 Å and 1 Na at 2.49 Å (of which 1 Si is now 3.21 Å away), and lies 0.6 Å off the site, and one Si atom has moved 1.0 Å away from the defect's site.", "HSE06 often makes so wide a gap too narrow, by a few tenths of an eV or, in the widest, by over 2 eV, so levels may lie further from one edge or both than is given, and one just inside the true gap may be missed."], "on_the_method": {"known_error": "This sort of defect wasn't checked systematically, but donors' levels deeper than 0.1 eV were 0.3 eV from measured ones on average, and anion vacancies' 0.5 eV."}}, "run_times": {"this_property": ["Our DFT code, r²SCAN single point (30 atoms, 24 k-points): 25 s on 4 vCPUs (Intel Xeon).", "Our DFT code, HSE06 single point with band energies (30 atoms, 24 k-points, bands at 1 k-point): 79 s on 16 vCPUs (AMD EPYC).", "Our DFT code, r²SCAN single point with band energies (30 atoms, 81 k-points, bands at 4 k-points): 14 s on 16 vCPUs (Intel Xeon).", "Our DFT code, r²SCAN DFPT Γ-point phonons, permittivity and Born charges with their ground state (30 atoms, 24 k-points): 25 min on 16 vCPUs (Intel Xeon).", "pydefect, finite-size charge corrections, 14 runs: 1 to 3 s each on 4 vCPUs (AMD EPYC), summing to 30 s.", "Its runs, timed or not, include those on the perfect crystal, and the semilocal search for the defect's structures."]}}